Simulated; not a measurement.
{"material": "Bi(0001) on N-ended TaN(10−12) (tungsten carbide structure)", "family": "metal films on conducting carbides and nitrides", "design": {"metal": "Bi(0001)", "substrate": "theta-TaN(10-12):N"}, "interface": "Bi(0001) on N-ended TaN(10−12) (tungsten carbide structure)", "metal_structure": "α-arsenic", "model": "A clean film on a clean face, at 0 K. It is strained to a common cell with at least six of its atoms to a layer, and never to a smaller one or a multiple of that, even where the two lattices match, so it usually meets the face at many different sites. The work of adhesion is the work to part them, or twice the metal's surface energy if that is less. The contact angle follows from it by the Young–Dupré equation.", "method": "r²SCAN+rVV10 with PAW at 450 eV, in the DFT code. The learned potential PET-MAD searched for the face's reconstruction and the film's placing, and DFT relaxed the lowest that it found, with the ceramic's lower half held and the film's outer layers rigid. There is no dipole correction. Each material's crystal and surface energy, and an insulator's band edges, were calculated once beforehand, and aren't among this design's timed runs.", "check_against_measurements": {"summary": "The work of adhesion was compared with published wetting, mostly read at second hand (Samsonov 1980, Xiao 1996, Nicholas 1998, Frage 2002, and others). Nearly all is of liquid drops, whose works were divided by 0.78, the median ratio of the liquids' measured tensions to the calculated surface energies. Only six pairs on these crystals were scored, too few for a verdict. Changes between Ag, Cu, Co and Ni on TiN were 0.89 J/m² off, against 1.68 for predicting none. The one change of substrate was 2.7 J/m² off, against a single doubtful angle for Co on ZrN, so the least change is supported only for a change of metal. On TiN and TiC, Ag, Cu, Co and Sn came out 0.5 to 1.2 J/m² too high. Pairs that reacted in the laboratory or were disputed were left out, though some are allowed here, such as Co on TiC. The angle was not scored, and the height is unchecked. Those six are all on the rock salt structure. Two that were found later, Cu on Mo₂C and Ag on Ti₂SnC, were missed by 0.1 and 0.2 J/m². The second was calculated to wet fully, so its value is just twice silver's surface energy. The other structures are unchecked, as are films of Sb, Bi and compounds.", "properties": {"work of adhesion": {"bar": "missed, with an error in a change of 1.30 J/m² where at most 0.45 was allowed, on 4 independent changes where 8 were needed", "least_change_taken_as_resolved": "1.5 J/m²"}}}, "warnings": ["This face's ending names its highest atoms, or an ionic crystal's highest cation, which needn't make up its whole outer plane.", "There is no spin–orbit coupling, which weakens the bonds of metallic bismuth, and lowers the conduction edge of a compound of lead or bismuth."], "work_of_adhesion_J_per_m2": 0.59, "work_to_part_J_per_m2": 0.59, "work_to_part_before_sides_relax_J_per_m2": 0.67, "work_to_part_by_PET_MAD_J_per_m2": 0.33, "given_back_as_sides_relax_J_per_m2": {"film": 0.04, "ceramic": 0.04}, "contact_angle_degrees": 26, "metal_surface_energy_J_per_m2": 0.31, "ceramic_surface_energy_mean_of_both_faces_J_per_m2": 3.75, "first_layer_above_highest_ceramic_atom_angstrom": 2.21, "first_layer_to_nearest_ceramic_atom": {"Bi–N": {"least_angstrom": 2.59, "mean_angstrom": 3.02, "film_atoms": 6, "film_atoms_near_the_least": 3, "near_means_within_angstrom": 0.35}, "Bi–Ta": {"least_angstrom": 3.22, "mean_angstrom": 3.49, "film_atoms": 6, "film_atoms_near_the_least": 4, "near_means_within_angstrom": 0.35}}, "in_the_top_angstrom_of_a_cell_of_the_bare_face": "1 N and 1 Ta", "area_angstrom2": 102.6, "film_principal_strains": [0.0164, -0.0496], "angle_as_laid_between_film_shortest_in_plane_bond_and_face_shortest_repeat_degrees": 0.0, "k_mesh": [3, 2, 1], "crystals": ["TaN is indexed in P-6m2, with a = 2.930 Å, c = 2.880 Å, as DFT relaxed it. It started from the Crystallography Open Database's entry 1538016, which PET-MAD relaxed first.", "Bi is indexed in R-3m, with a = 4.521 Å, c = 12.034 Å, as DFT relaxed it. It started from the Crystallography Open Database's entry 9009658, which PET-MAD relaxed first."], "structure_relaxed_by_PET_MAD": {"cell_angstrom": [[-3.944, 7.855, 0.0], [-11.744, -2.618, 0.0], [0.0, 0.0, 31.466]], "elements": ["N", "N", "N", "N", "N", "N", "Ta", "Ta", "Ta", "Ta", "Ta", "Ta", "N", "N", "N", "N", "N", "N", "Ta", "Ta", "Ta", "Ta", "Ta", "Ta", "N", "N", "N", "N", "N", "N", "Ta", "Ta", "Ta", "Ta", "Ta", "Ta", "N", "N", "N", "N", "N", "N", "Ta", "Ta", "Ta", "Ta", "Ta", "Ta", "N", "N", "N", "N", "N", "N", "Ta", "Ta", "Ta", "Ta", "Ta", "Ta", "N", "N", "N", "N", "N", "N", "Ta", "Ta", "Ta", "Ta", "Ta", "Ta", "N", "N", "N", "N", "N", "N", "Ta", "Ta", "Ta", "Ta", "Ta", "Ta", "Bi", "Bi", "Bi", "Bi", "Bi", "Bi", "Bi", "Bi", "Bi", "Bi", "Bi", "Bi", "Bi", "Bi", "Bi", "Bi", "Bi", "Bi", "Bi", "Bi", "Bi", "Bi", "Bi", "Bi", "Bi", "Bi", "Bi", "Bi", "Bi", "Bi", "Bi", "Bi", "Bi", "Bi", "Bi", "Bi"], "positions_angstrom": [[-2.317, 3.73, 13.55], [-1.043, 1.142, 13.573], [-7.602, 1.095, 13.607], [-3.678, 6.338, 13.596], [-10.21, 6.37, 13.583], [-8.956, 3.715, 13.662], [-10.565, 4.554, 12.915], [-9.249, 1.915, 12.925], [-3.988, 4.546, 12.91], [-7.916, -0.694, 12.886], [-2.672, 1.936, 12.878], [-5.306, 7.172, 12.92], [-11.082, 0.994, 12.341], [-9.759, -1.621, 12.365], [-4.538, 1.005, 12.387], [-12.395, 3.607, 12.346], [-7.168, 6.234, 12.387], [-5.86, 3.621, 12.387], [-12.994, 1.673, 11.757], [-11.682, -0.952, 11.76], [-6.475, 1.675, 11.786], [-14.322, 4.284, 11.767], [-5.153, -0.947, 11.786], [-7.794, 4.287, 11.782], [-9.78, 3.287, 11.194], [-8.464, 0.663, 11.177], [-3.253, 3.282, 11.164], [-11.1, 5.905, 11.173], [-1.939, 0.669, 11.17], [-4.563, 5.9, 11.176], [-11.717, 3.954, 10.37], [-10.398, 1.336, 10.368], [-5.195, 3.952, 10.384], [-9.091, -1.286, 10.37], [-3.88, 1.332, 10.375], [-6.504, 6.567, 10.386], [-12.35, 0.353, 10.002], [-11.039, -2.267, 10.014], [-5.823, 0.356, 10.02], [-13.67, 2.974, 10.007], [-8.453, 5.59, 10.023], [-7.141, 2.973, 10.025], [-9.07, 3.642, 9.161], [-7.755, 1.024, 9.161], [-2.541, 3.642, 9.161], [-10.385, 6.26, 9.161], [-1.226, 1.024, 9.161], [-3.856, 6.26, 9.161], [-11.011, 2.667, 8.696], [-9.696, 0.049, 8.696], [-4.482, 2.667, 8.696], [-12.325, 5.286, 8.696], [-3.167, 0.049, 8.696], [-5.796, 5.286, 8.696], [-12.96, 3.328, 7.897], [-11.645, 0.71, 7.897], [-6.431, 3.328, 7.897], [-10.33, -1.909, 7.897], [-5.116, 0.71, 7.897], [-7.745, 5.946, 7.897], [-8.375, 2.351, 7.48], [-7.06, -0.267, 7.48], [-1.846, 2.351, 7.48], [-9.689, 4.969, 7.48], [-4.475, 7.588, 7.48], [-3.16, 4.969, 7.48], [-10.335, 3.007, 6.587], [-9.02, 0.388, 6.587], [-3.806, 3.007, 6.587], [-11.649, 5.625, 6.587], [-2.491, 0.388, 6.587], [-5.12, 5.625, 6.587], [-12.303, 2.019, 6.297], [-10.989, -0.6, 6.297], [-5.774, 2.019, 6.297], [-13.618, 4.637, 6.297], [-4.459, -0.6, 6.297], [-7.089, 4.637, 6.297], [-14.266, 2.67, 5.5], [-12.951, 0.052, 5.5], [-7.737, 2.67, 5.5], [-11.637, -2.566, 5.5], [-6.422, 0.052, 5.5], [-9.052, 5.289, 5.5], [-12.321, 4.741, 15.7], [-17.257, 4.979, 16.093], [-21.643, 5.618, 15.935], [-14.388, 8.72, 15.746], [-19.291, 9.088, 16.086], [-19.615, 1.724, 15.99], [-21.857, 3.08, 17.575], [-14.645, 6.1, 17.229], [-19.332, 6.546, 17.713], [-23.847, 7.011, 17.555], [-16.666, 10.066, 17.32], [-17.35, 2.597, 17.952], [-10.299, 2.981, 20.342], [-14.87, 3.417, 20.342], [-19.442, 3.854, 20.342], [-12.271, 6.908, 20.342], [-16.842, 7.345, 20.342], [-21.414, 7.781, 20.342], [-12.48, 4.436, 21.954], [-17.052, 4.872, 21.954], [-21.624, 5.308, 21.954], [-14.452, 8.363, 21.954], [-19.024, 8.799, 21.954], [-19.652, 1.381, 21.954], [-21.833, 2.836, 24.353], [-14.661, 5.89, 24.353], [-19.233, 6.326, 24.353], [-23.805, 6.763, 24.353], [-16.633, 9.818, 24.353], [-17.261, 2.399, 24.353], [-10.299, 2.981, 25.966], [-14.87, 3.417, 25.966], [-19.442, 3.854, 25.966], [-12.271, 6.908, 25.966], [-16.842, 7.345, 25.966], [-21.414, 7.781, 25.966]]}, "structure_relaxed_by_DFT": {"cell_angstrom": [[-3.944, 7.855, 0.0], [-11.744, -2.618, 0.0], [0.0, 0.0, 31.466]], "elements": ["N", "N", "N", "N", "N", "N", "Ta", "Ta", "Ta", "Ta", "Ta", "Ta", "N", "N", "N", "N", "N", "N", "Ta", "Ta", "Ta", "Ta", "Ta", "Ta", "N", "N", "N", "N", "N", "N", "Ta", "Ta", "Ta", "Ta", "Ta", "Ta", "N", "N", "N", "N", "N", "N", "Ta", "Ta", "Ta", "Ta", "Ta", "Ta", "N", "N", "N", "N", "N", "N", "Ta", "Ta", "Ta", "Ta", "Ta", "Ta", "N", "N", "N", "N", "N", "N", "Ta", "Ta", "Ta", "Ta", "Ta", "Ta", "N", "N", "N", "N", "N", "N", "Ta", "Ta", "Ta", "Ta", "Ta", "Ta", "Bi", "Bi", "Bi", "Bi", "Bi", "Bi", "Bi", "Bi", "Bi", "Bi", "Bi", "Bi", "Bi", "Bi", "Bi", "Bi", "Bi", "Bi", "Bi", "Bi", "Bi", "Bi", "Bi", "Bi", "Bi", "Bi", "Bi", "Bi", "Bi", "Bi", "Bi", "Bi", "Bi", "Bi", "Bi", "Bi"], "positions_angstrom": [[-2.335, 3.722, 13.571], [-1.072, 1.121, 13.61], [-7.631, 1.068, 13.646], [-3.719, 6.312, 13.665], [-10.233, 6.356, 13.617], [-9.004, 3.682, 13.694], [-10.539, 4.563, 12.901], [-9.222, 1.916, 12.906], [-3.967, 4.557, 12.91], [-7.886, -0.685, 12.867], [-2.643, 1.946, 12.862], [-5.285, 7.175, 12.925], [-11.072, 1.001, 12.34], [-9.758, -1.618, 12.363], [-4.527, 1.006, 12.379], [-12.384, 3.614, 12.352], [-7.16, 6.24, 12.38], [-5.85, 3.624, 12.38], [-12.982, 1.676, 11.738], [-11.669, -0.948, 11.739], [-6.454, 1.68, 11.758], [-14.302, 4.292, 11.744], [-5.137, -0.942, 11.758], [-7.769, 4.295, 11.752], [-9.778, 3.289, 11.173], [-8.462, 0.666, 11.158], [-3.244, 3.283, 11.144], [-11.094, 5.908, 11.154], [-1.933, 0.676, 11.152], [-4.558, 5.904, 11.17], [-11.71, 3.958, 10.374], [-10.391, 1.337, 10.372], [-5.184, 3.955, 10.385], [-9.084, -1.285, 10.37], [-3.87, 1.336, 10.373], [-6.494, 6.571, 10.388], [-12.341, 0.359, 10.002], [-11.03, -2.261, 10.008], [-5.815, 0.36, 10.013], [-13.658, 2.979, 10.005], [-8.441, 5.595, 10.013], [-7.129, 2.979, 10.014], [-9.07, 3.642, 9.161], [-7.755, 1.024, 9.161], [-2.541, 3.642, 9.161], [-10.385, 6.26, 9.161], [-1.226, 1.024, 9.161], [-3.856, 6.26, 9.161], [-11.011, 2.667, 8.696], [-9.696, 0.049, 8.696], [-4.482, 2.667, 8.696], [-12.325, 5.286, 8.696], [-3.167, 0.049, 8.696], [-5.796, 5.286, 8.696], [-12.96, 3.328, 7.897], [-11.645, 0.71, 7.897], [-6.431, 3.328, 7.897], [-10.33, -1.909, 7.897], [-5.116, 0.71, 7.897], [-7.745, 5.946, 7.897], [-8.375, 2.351, 7.48], [-7.06, -0.267, 7.48], [-1.846, 2.351, 7.48], [-9.689, 4.969, 7.48], [-4.475, 7.588, 7.48], [-3.16, 4.969, 7.48], [-10.335, 3.007, 6.587], [-9.02, 0.388, 6.587], [-3.806, 3.007, 6.587], [-11.649, 5.625, 6.587], [-2.491, 0.388, 6.587], [-5.12, 5.625, 6.587], [-12.303, 2.019, 6.297], [-10.989, -0.6, 6.297], [-5.774, 2.019, 6.297], [-13.618, 4.637, 6.297], [-4.459, -0.6, 6.297], [-7.089, 4.637, 6.297], [-14.266, 2.67, 5.5], [-12.951, 0.052, 5.5], [-7.737, 2.67, 5.5], [-11.637, -2.566, 5.5], [-6.422, 0.052, 5.5], [-9.052, 5.289, 5.5], [-12.5, 4.64, 15.652], [-17.249, 4.906, 16.12], [-21.682, 5.546, 15.894], [-14.512, 8.639, 15.691], [-19.321, 9.015, 16.099], [-19.635, 1.672, 15.95], [-21.961, 2.978, 17.496], [-14.664, 6.081, 17.307], [-19.352, 6.447, 17.715], [-23.922, 6.938, 17.501], [-16.7, 10.004, 17.358], [-17.382, 2.516, 17.948], [-10.316, 3.014, 20.177], [-14.888, 3.451, 20.177], [-19.46, 3.887, 20.177], [-12.288, 6.942, 20.177], [-16.86, 7.378, 20.177], [-21.432, 7.814, 20.177], [-12.498, 4.469, 21.79], [-17.07, 4.905, 21.79], [-21.642, 5.342, 21.79], [-14.47, 8.396, 21.79], [-19.042, 8.833, 21.79], [-19.67, 1.414, 21.79], [-21.851, 2.869, 24.188], [-14.679, 5.923, 24.188], [-19.251, 6.36, 24.188], [-23.823, 6.796, 24.188], [-16.651, 9.851, 24.188], [-17.279, 2.432, 24.188], [-10.316, 3.014, 25.801], [-14.888, 3.451, 25.801], [-19.46, 3.887, 25.801], [-12.288, 6.942, 25.801], [-16.86, 7.378, 25.801], [-21.432, 7.814, 25.801]]}, "run_times": ["search of a film's placings with PET-MAD (120 atoms): 58 s on 16 vCPUs (Intel Xeon).", "r²SCAN+rVV10 relaxation of a slab, 5 runs (36 to 120 atoms): 23 to 238 s each on 16 vCPUs (AMD EPYC)."]}